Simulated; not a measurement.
{"formula": "Ba6CeO8", "space_group": "Fm-3m", "property": "refractive index and optical absorption", "method": {"name": "r²SCAN by independent particles, moved to HSE06's gap, without excitons, local fields, phonons or spin–orbit coupling", "program": "dft", "known_error": "In our tests on 54 crystals with direct gaps over 1.2 eV, it missed the refractive index measured below the gap by 3% on average, while Abbe numbers were about a quarter too high, and absorption near the edge was often only half the measured."}, "notes": ["r²SCAN misplaces the f levels of Ce, so the transitions from or to them are unreliable.", "The onsets share the error of HSE06's gap. In our three tests on gaps that end in an empty f level, HSE06 without spin–orbit coupling lay 0 to 1.1 eV above the measured optical gap.", "The remaining notes are on the crystal's structure and ground state.", "The gap in r²SCAN is typically 20 to 30% too narrow, by our tests."], "caution": "Some of these results are doubtful; see the notes after them.", "values": {"refractive_index_at_long_wavelengths": 1.85, "electronic_permittivity": 3.44, "refractive_index_at_589_nm": 1.89, "abbe_number": 33, "onset_of_direct_absorption_at_1_per_μm_eV": 4.57, "onset_above_band_gap_eV": 0.43, "onset_of_direct_absorption_at_10_per_μm_eV": 4.84, "direct_absorption_at_589_nm_per_μm": 0, "efficiency_of_an_ideal_solar_cell_0.5_μm_thick_by_direct_absorption_percent": 0.0}, "structure": {"cell": {"a": 10.917}, "sites": [["Ba", "24d", 0, 0.25, 0.25], ["Ce", "4a", 0, 0, 0], ["O", "8c", 0.25, 0.25, 0.25], ["O", "24e", 0.2093, 0, 0]], "relaxed_in": "r²SCAN", "starting_structure": "a calculated one from the Alexandria database"}, "ground_state": {"method": "r²SCAN", "program": "dft", "energy_above_hull_meV_per_atom": 21, "magnetic_order": "none"}, "notes_on_the_results": {"notes": ["Every transition is moved up by 1.56 eV, which makes the least direct gap 4.22 eV, as in HSE06. The band gap in HSE06 is 4.15 eV, and without phonons nothing is absorbed between the two.", "The transition across r²SCAN's least direct gap, at Γ, is forbidden or nearly so: its Kane energy 2|p|²/m is under 0.01 eV. The first transition at that point whose mean Kane energy is 1 eV or more lies 0.78 eV higher.", "Direct absorption that is under 1 per μm, but can still matter in a thick piece, begins at the least direct gap of 4.22 eV.", "Up to 11 eV, the mean ε₂, smoothed by 0.1 eV, has peaks of 1.5 at 5.1 eV, 2.9 at 6.0 eV and 5.8 at 9.8 eV.", "Spin–orbit coupling, which is left out, narrows the band gap by 0.09 eV, and may move the onsets by as much."]}, "run_times": {"this_property": ["HSE06 single point with band energies (15 atoms, 3×3×3 k-mesh, bands at 3 k-points): 32 s on 16 vCPUs (AMD EPYC).", "r²SCAN single point with independent-particle optics (15 atoms, 4×4×4 k-mesh, 164 bands, k·p interpolation between the k-points): 50 s on 4 vCPUs (Intel Xeon).", "r²SCAN single point with independent-particle optics (15 atoms, 4×4×4 k-mesh, 1 k-point for the optics, 71 empty bands): 30 s on 4 vCPUs (Intel Xeon).", "Together these used 14 vCPU-minutes."]}}